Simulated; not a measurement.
{"formula": "La2HgGe2", "space_group": "P4/mbm", "property": "Bader charges", "method": {"name": "r²SCAN, with Bader's analysis of the density", "program": "our DFT code", "known_error": "In our tests on over 100 crystals, our DFT code's and VASP's mean charges of an element differed by 0.01 e in the median, and by about 0.3 e at most, in perchlorates, where our DFT code's match a calculation with all the electrons."}, "notes": ["A Bader charge is not an oxidation state: in a salt it's usually smaller, and in an alloy it also counts how the atoms share the space.", "Our own script averages the atoms' charges, and gives any maximum of the density on a bond between two like atoms of a non-metal or metalloid to those atoms.", "Electrons between the atoms, as in an electride, count as an atom's unless the density has a maximum there.", "The values leave out spin–orbit coupling."], "values": {"mean_charges_e": {"La": 1.46, "Hg": -0.74, "Ge": -1.09}, "mean_basin_volumes_Å3": {"La": 23.8, "Hg": 31.6, "Ge": 26.3}}, "structure": {"cell": {"a": 7.779, "c": 4.358}, "sites": [["La", "4g", 0.1828, 0.6828, 0], ["Hg", "2b", 0, 0, 0.5], ["Ge", "4h", 0.3866, 0.8866, 0.5]], "relaxed_in": "r²SCAN", "starting_structure": "a calculated one from the Alexandria database"}, "ground_state": {"method": "r²SCAN", "program": "our DFT code", "energy_above_hull_meV_per_atom": 0, "magnetic_order": "none"}, "run_times": {"this_property": ["Our DFT code, r²SCAN single point with Bader charges (10 atoms, 350 k-points): 47 s on 4 vCPUs (Intel Xeon)."]}}